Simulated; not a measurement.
{"material": "amorphous Hf₄₅Zr₃₇Sc₁₈ oxide", "nominal_atomic_percent": {"Hf": 15.46, "O": 65.64, "Sc": 6.19, "Zr": 12.71}, "how_its_cells_were_made": "The learned potential PET-MAD-S 1.6 cooled 6 melts of about 98 atoms (starting temperature 4200 to 4500 K) at 93 to 99 K/ps, with its pressure corrected to DFT's, to 45% of their starting temperature, and then to 300 K in a few ps. VASP, in r²SCAN+rVV10 without spin, then relaxed each glass's atoms and volume at 0 K. Springs kept the hot anions from pairing. So fast a quench leaves more disorder than a real glass has, and the composition may really crystallise or unmix.", "cell": "Number 4 of 6. One cell's values scatter about the glass's.", "atoms_in_the_cell": {"Hf": 15, "O": 63, "Sc": 6, "Zr": 12}, "structure": {"method": "A learned potential's quench, last relaxed in r²SCAN+rVV10 by our DFT code.", "cubic_cell_side_angstrom": 10.494, "positions_angstrom": {"Hf": [[2.33, 10.46, 7.79], [8.81, 9.1, 5.09], [1.57, 10.21, 4.82], [6.64, 6.66, 5.11], [4.14, 9.11, 2.86], [3.89, 3.86, 9.98], [7.5, 9.26, 1.94], [3.04, 7.6, 10.0], [5.24, 9.12, 7.2], [8.72, 4.22, 7.74], [1.45, 4.56, 6.78], [0.76, 8.01, 2.47], [0.62, 7.65, 7.49], [7.66, 0.91, 9.82], [4.6, 0.49, 10.1]], "O": [[5.0, 7.56, 3.96], [0.6, 4.14, 5.01], [9.89, 3.95, 9.63], [0.21, 6.19, 3.08], [2.54, 2.93, 3.03], [10.28, 5.57, 7.64], [0.12, 2.98, 7.59], [3.12, 0.23, 3.67], [1.94, 6.47, 8.68], [7.23, 5.5, 6.74], [8.68, 3.04, 6.08], [6.37, 10.34, 0.54], [8.92, 0.03, 0.74], [0.57, 0.98, 3.5], [8.89, 10.26, 8.62], [7.82, 2.49, 3.44], [6.76, 7.43, 1.6], [4.88, 6.92, 6.54], [5.08, 3.88, 8.28], [7.47, 5.11, 9.19], [5.56, 2.73, 5.58], [3.74, 10.35, 1.25], [8.01, 2.39, 0.79], [4.61, 4.25, 1.41], [7.76, 7.96, 3.85], [1.74, 4.44, 0.5], [5.22, 2.1, 3.18], [1.64, 6.62, 6.07], [2.96, 2.0, 0.09], [5.48, 5.17, 4.08], [0.5, 1.82, 0.94], [8.17, 5.58, 4.26], [5.92, 9.99, 3.23], [1.59, 8.92, 8.97], [1.42, 7.22, 0.67], [9.81, 7.75, 9.2], [3.86, 1.27, 8.19], [2.45, 8.25, 3.81], [3.03, 5.49, 3.35], [8.34, 0.01, 3.38], [7.71, 2.38, 8.34], [4.32, 5.94, 9.75], [6.15, 0.21, 8.54], [3.26, 9.33, 6.38], [4.0, 7.68, 1.37], [9.37, 8.29, 1.78], [5.56, 2.32, 10.35], [10.0, 3.53, 2.56], [2.38, 3.77, 8.54], [9.29, 7.78, 6.55], [6.3, 7.83, 8.62], [3.27, 4.58, 5.83], [9.47, 5.85, 0.81], [8.49, 0.44, 5.86], [5.64, 0.3, 6.08], [1.19, 9.77, 1.4], [6.96, 8.52, 6.22], [4.01, 9.25, 9.03], [1.53, 1.19, 6.26], [7.1, 4.85, 1.82], [0.08, 8.97, 4.2], [0.52, 9.62, 6.73], [0.73, 0.81, 8.91]], "Sc": [[10.49, 9.51, 10.22], [8.51, 6.49, 2.42], [8.37, 4.39, 0.31], [8.17, 8.34, 8.13], [0.38, 5.88, 9.94], [5.21, 6.16, 2.08]], "Zr": [[5.81, 5.86, 8.23], [9.17, 3.92, 4.4], [1.02, 2.72, 9.64], [4.15, 3.66, 4.22], [2.2, 1.13, 1.95], [6.57, 1.04, 4.42], [6.24, 3.01, 1.76], [9.46, 1.47, 2.29], [3.35, 6.64, 5.0], [1.34, 4.55, 2.52], [5.67, 2.06, 7.45], [9.93, 1.12, 7.11]]}}, "density": {"method": "The volume that VASP's r²SCAN+rVV10 gave after the learned potential's quench.", "known_error": "It was 4% from the measured density (root mean square) in 45 oxide glasses and dense films.", "g_per_cm3": 7.26}, "thermal_conductivity": {"method": "Calculated by the harmonic theory of Allen and Feldman, in r²SCAN+rVV10 without spin, by our plane-wave PAW DFT code. That relaxed the cell's atoms again at its volume, to 0.003 eV/Å, and found its force constants by perturbation theory, at 500 eV and Γ. They were interpolated to 4×4×4 wavevectors, with the long-ranged forces of the Born charges. A mode's diffusivity sums its couplings to the others by the heat flux, and we gave that sum's delta function a Gaussian's standard deviation of 1.2 meV, which is four spacings of the lower half of the modes. The modes have Bose–Einstein statistics, and the structure is frozen at every temperature. Anharmonicity, the long free paths of sound waves, any electrons' heat and a film's interfaces are left out.", "known_error": "It usually reads low, and it failed its check on films. For about 55 bulk oxide glasses at room temperature, it gave a median 0.8 of the measured value, and 0.65 to 1.1 for eight in ten. About a quarter of those were measured as diffusivities, which we multiplied by our own heat capacities. For 19 oxide and nitride films the median was 0.8 too, but that range was 0.5 to 1.6, and it predicted the changes between one laboratory's films no better than assuming none. In–Zn and In–Ga–Zn oxides read 0.45 to 0.75, and no oxide of Hf or Zr could be checked. Other temperatures are nearly unchecked, and the cold values can be much lower still, as Si₃N₄'s was at 100 K.", "at_300_k_w_per_m_k": 0.95, "along_x_y_and_z_at_300_k_w_per_m_k": [0.975, 0.954, 0.921], "by_temperature_w_per_m_k": {"100 K": 0.445, "150 K": 0.635, "200 K": 0.777, "250 K": 0.878, "300 K": 0.95, "400 K": 1.04, "500 K": 1.09, "600 K": 1.11}}, "dielectric_response": {"method": "Perturbation theory in r²SCAN+rVV10 by our DFT code, on a shifted 2×2×2 mesh, with the ions' part from the harmonic modes at Γ. One soft mode can dominate that part in a cell.", "known_error": "These weren't themselves checked against measurements. In 356 oxide cells both constants were a median 2% above those of a method in VASP, whose static constant erred by about 25% against measured oxides. That one was 1.6 to 1.8 times too high for five of nine films with much La or Zr, and only 0.4 to 0.6 of the four highest measured constants, those of Nb₂O₅, SrTa₂O₆, LaLuO₃ and a bismuth borate.", "electronic_dielectric_constant": 4.62, "static_dielectric_constant": 23.9, "mean_born_charges_e": {"Hf": 5.06, "O": -2.54, "Sc": 3.8, "Zr": 5.12}}, "run_times": ["r²SCAN+rVV10 relaxation, perturbation theory with a field and Allen–Feldman sums in our DFT code (96 atoms): 611 s on 16 vCPUs (AMD EPYC)."]}